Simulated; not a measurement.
{"formula": "Y5Al2Bi2", "space_group": "Cmce", "property": "Bader charges", "method": {"name": "r²SCAN+rVV10, with Bader's analysis of the density", "program": "our DFT code", "known_error": "In our tests on over 100 crystals, our DFT code's and VASP's mean charges of an element differed by 0.01 e in the median, and by about 0.3 e at most, in perchlorates, where our DFT code's match a calculation with all the electrons."}, "notes": ["Sites are numbered by element in the order of the structure's list, and are given only where an element's atoms differ by 0.05 e or more.", "A Bader charge is not an oxidation state: in a salt it's usually smaller, and in an alloy it also counts how the atoms share the space.", "Our own script averages the atoms' charges, and gives any maximum of the density on a bond between two like atoms of a non-metal or metalloid to those atoms.", "Electrons between the atoms, as in an electride, count as an atom's unless the density has a maximum there.", "The values leave out spin–orbit coupling."], "caution": "The crystal's structure or ground state is in some doubt; see the notes after the results.", "values": {"mean_charges_e": {"Y": 1.51, "Al": -1.98, "Bi": -1.81}, "charges_of_unlike_sites_e": {"Y1": 1.45, "Y2": 1.53}, "mean_basin_volumes_Å3": {"Y": 18.5, "Al": 35.2, "Bi": 44.7}}, "structure": {"cell": {"a": 15.613, "b": 8.044, "c": 8.043}, "sites": [["Y", "4a", 0, 0, 0], ["Y", "16g", 0.1299, 0.1703, 0.3308], ["Al", "8f", 0, 0.1214, 0.6207], ["Bi", "8d", 0.2062, 0, 0]], "relaxed_in": "r²SCAN+rVV10", "starting_structure": "a calculated one from the Alexandria database"}, "ground_state": {"method": "r²SCAN+rVV10", "program": "our DFT code", "energy_above_hull_meV_per_atom": 0, "magnetic_order": "ferromagnetic"}, "notes_on_the_results": {"notes": ["The remaining notes are on the crystal's structure and ground state.", "DFT often gives a metal weak moments that the real one lacks, so this one's may not be real."]}, "run_times": {"this_property": ["Our DFT code, r²SCAN+rVV10 single point with Bader charges (18 atoms, 200 k-points, spin-polarised): 79 s on 16 vCPUs (AMD EPYC)."]}}